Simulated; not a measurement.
{"formula": "RbBeMnS3", "space_group": "Cmcm", "property": "refractive index and optical absorption", "method": {"name": "r²SCAN by independent particles, moved to HSE06's gap, without excitons, local fields, phonons or spin–orbit coupling", "program": "dft", "known_error": "We have no test on magnets, and in our tests on 54 other crystals with direct gaps over 1.2 eV, it missed the refractive index measured below the gap by 3% on average."}, "notes": ["HSE06 can hold up moments and open a false gap in a compound that is really a metal, as many with one d electron or a mixed valence are.", "The onsets share the error of HSE06's gap. In our tests on 44 magnetic insulators of 3d metals, HSE06 missed the measured gap, mostly an edge of absorption, by 0.7 eV on average, and was usually too wide.", "The remaining notes are on the crystal's structure and ground state.", "r²SCAN can choose the wrong magnetic order, or give one to a crystal that really has none."], "caution": "Some of these results are doubtful; see the notes after them.", "values": {"refractive_index_at_long_wavelengths": 2.37, "electronic_permittivity": 5.63, "refractive_index_at_589_nm": 2.75, "refractive_index_at_589_nm_by_polarisation": {"along a": 3.26, "along b": 2.36, "along c": 2.53}, "birefringence_at_long_wavelengths": 0.362, "birefringence_at_589_nm": 0.901, "abbe_number": null, "onset_of_direct_absorption_at_1_per_μm_eV": 2.19, "onset_above_band_gap_eV": 1.01, "onset_of_direct_absorption_at_10_per_μm_eV": 2.33, "direct_absorption_at_589_nm_per_μm": 0.28, "efficiency_of_an_ideal_solar_cell_0.5_μm_thick_by_direct_absorption_percent": 14.1}, "structure": {"cell": {"a": 3.518, "b": 14.516, "c": 10.035}, "sites": [["Rb", "4c", 0, 0.2558, 0.25], ["Be", "4c", 0, 0.5235, 0.25], ["Mn", "4a", 0, 0, 0], ["S", "4c", 0, 0.9428, 0.25], ["S", "8f", 0, 0.3989, 0.5686]], "relaxed_in": "r²SCAN", "starting_structure": "a calculated one from the Open Quantum Materials Database"}, "ground_state": {"method": "r²SCAN", "program": "dft", "energy_above_hull_meV_per_atom": 23, "magnetic_order": "antiferromagnetic"}, "notes_on_the_results": {"notes": ["Every transition is moved up by 0.76 eV, which makes the least direct gap 1.20 eV, as in HSE06. That is also its band gap, to within 0.02 eV.", "The transition across r²SCAN's least direct gap is forbidden or nearly so: its Kane energy 2|p|²/m is under 0.01 eV. The first transition at that point whose mean Kane energy is 1 eV or more lies 1.15 eV higher.", "Direct absorption that is under 1 per μm, but can still matter in a thick piece, begins at the least direct gap of 1.20 eV.", "Some polarisation reaches 1 per μm at 2.17 eV, and at 2.35 eV all of them do, a spread of 0.17 eV. By axis, it is first reached at 2.17 eV along a, 2.30 eV along b and 2.35 eV along c.", "Up to 8 eV, the mean ε₂, smoothed by 0.1 eV, has peaks of 3.1 at 2.4 eV, 4.0 at 3.0 eV, 5.5 at 3.9 eV and 4.5 at 4.9 eV.", "Light of 589 nm lies above the direct gap, so the index there is the real part of a complex one, which we haven't tested and which can change fast with the wavelength. The mean index doesn't rise from 656 nm to 486, where it is 2.60 and 2.53, so it has no Abbe number.", "Sunlight (AM1.5G) offers 40.8 mA/cm² above the band gap of 1.18 eV, of which a film 500 nm thick on a mirror, with no reflection at its front, absorbs 17.6. With only the radiative loss of a perfect absorber with that gap, a film's efficiency would be 14.1%. That is as uncertain as the absorption near the edge.", "The shift exceeds the gap that it corrects, so the strength of the absorption near the edge is uncertain. Where that absorption is strong, the index is uncertain too, even at long wavelengths. In a magnet one shift for all transitions is crude, and those within an ion's own shell, which colour many such crystals, are missing.", "The order of its spins splits polarisations that the given structure makes alike, so the spread of the onsets is unsure, and the birefringence may owe something to that order.", "The remaining notes are on the crystal's structure and ground state.", "Without a U, the gap in r²SCAN of a compound with moments on an open d shell can be several times too narrow."]}, "run_times": {"this_property": ["HSE06 single point with band energies (24 atoms, 12 k-points, bands at 8 k-points, spin-polarised): 26 s on 16 vCPUs (AMD EPYC).", "r²SCAN single point with independent-particle optics (24 atoms, 240 k-points, 120-point k-mesh for the optics, 205 bands, k·p interpolation between the k-points, spin-polarised): 78 s on 16 vCPUs (AMD EPYC).", "r²SCAN single point with independent-particle optics (24 atoms, 240 k-points, 1 k-point for the optics, 50 empty bands, spin-polarised): 31 s on 16 vCPUs (AMD EPYC).", "Together these used 36 vCPU-minutes."]}}